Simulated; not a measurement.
{"formula": "La6CuSn2", "space_group": "P-62m", "property": "Bader charges", "method": {"name": "r²SCAN, with Bader's analysis of the density", "program": "our DFT code", "known_error": "In our tests on over 100 crystals, our DFT code's and VASP's mean charges of an element differed by 0.01 e in the median, and by about 0.3 e at most, in perchlorates, where our DFT code's match a calculation with all the electrons."}, "notes": ["Sites are numbered by element in the order of the structure's list, and are given only where an element's atoms differ by 0.05 e or more.", "A Bader charge is not an oxidation state: in a salt it's usually smaller, and in an alloy it also counts how the atoms share the space.", "Our own script averages the atoms' charges, and gives any maximum of the density on a bond between two like atoms of a non-metal or metalloid to those atoms.", "Electrons between the atoms, as in an electride, count as an atom's unless the density has a maximum there.", "The values leave out spin–orbit coupling.", "The remaining notes are on the crystal's structure and ground state.", "r²SCAN can give a metal moments that are too large, or that the real one lacks, and can choose the wrong order."], "structure": {"cell": {"a": 8.422, "c": 4.646}, "sites": [["La", "3f", 0.4376, 0, 0], ["La", "3g", 0.7817, 0, 0.5], ["Cu", "1a", 0, 0, 0], ["Sn", "2d", "1/3", "2/3", 0.5]], "relaxed_in": "r²SCAN", "starting_structure": "a calculated one from the Alexandria database"}, "values": {"mean_charges_e": {"La": 0.91, "Cu": -1.63, "Sn": -1.92}, "charges_of_unlike_sites_e": {"La1": 1.12, "La2": 0.7}, "mean_basin_volumes_Å3": {"La": 28.7, "Cu": 29.0, "Sn": 42.0}}, "ground_state": {"method": "r²SCAN", "program": "our DFT code", "energy_above_hull_meV_per_atom": 10, "magnetic_order": "ferromagnetic"}, "run_times": {"this_property": ["Our DFT code, r²SCAN single point with Bader charges (18 atoms, 198 k-points, spin-polarised): 2.4 min on 16 vCPUs (AMD EPYC)."]}}